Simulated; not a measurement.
{"reaction": "NiI2 + NH3 → NiI(NH2) + HI", "what": "Exchange of I in nickel diiodide with NH3, in the gas", "ligands": {"NH2": "amido"}, "about": "Each species is calculated as one uncharged molecule in vacuum, in its lowest form found, whatever its form in a real solid, liquid or vapour. Molecules are chosen to fill series, and some have never been made.", "series": ["Exchange of I in MI2 with NH3, in the gas", "Exchange of X in NiX2 with NH3, in the gas", "Exchange of I in NiI2 with a co-reactant, in the gas"], "method": {"program": "The DFT code, in Gaussian basis sets, with all electrons and scalar relativity (X2C).", "structures": "Shapes, conformers and spins were searched with the learned potential OrbMol-v2. The lowest few of each spin were then relaxed in PBE0-D3(BJ), which also gave the harmonic vibrations. That used x2c-TZVPPall on C and H, and the energies' basis on other atoms.", "energies": "Single points on those structures, each with a search for lower electronic states, in x2c-TZVPPall (quadruple zeta from K on) with added diffuse functions, and with no counterpoise correction. Open shells are unrestricted, and so is a singlet where that lowers it. Each species has the spin that is lowest in ωB97M-V, which is the main method. ωB97M(2) is a double hybrid. Its second-order term can fail badly for a partly filled d shell, above all in the first row.", "CCSD(T)": "On restricted Hartree–Fock orbitals, in x2c-TZVPPall, plus MP2's change on going to x2c-QZVPPall with added diffuse functions. Hf to Hg instead have cc-pwCVTZ-PP and cc-pwCVQZ-PP, with core potentials. The valence is correlated, with any shells just under it, and the rest is frozen. It isn't extrapolated to a complete basis. Where CCSD(T)'s reference wasn't Hartree–Fock's lowest determinant, both runs of MP2 kept that reference, by maximum overlap. ", "thermal_terms": "An ideal gas at 1 bar, of rigid rotors with PBE0-D3(BJ)'s unscaled harmonic vibrations. The entropy of modes under about 100 cm⁻¹ is damped by Grimme's formula. Only one conformer counts, so entropies and free energies of floppy molecules are rough. All the methods share these terms, and the spin–orbit shift.", "charges_and_bond_orders": "Intrinsic charges and spin populations come from the DFT code's own form of intrinsic atomic orbitals, and bond orders are Wiberg–Mayer indices in similar orbitals.", "spin_orbit_coupling": "Its shift is that of self-consistent two-component PBE0, in a triple-zeta basis with spin–orbit core potentials on heavy atoms. A light degenerate radical has its first-order lowering instead, and a free F, Cl or Br atom has its hydride's shift plus that lowering (an atom's from the DFT code's built-in PBE atom)."}, "check_against_measurements": "This reaction counts as unchecked, as the check had too few cases like it. On 30 measured exchange enthalpies (nearly all the mean, per ligand, of replacing all of a centre's halides, methyls or hydrides with HF or water), ωB97M-V is off by a mean of 5 kJ/mol (11%), and passes the marks that were set beforehand.", "check_of_the_search": "Of 139 random reactions that were searched again, with 2.5 times the effort and other random starts, 0 of 263 species and 2 of 32 saddles came out over 4 kJ/mol lower. The largest fall in a barrier was 41 kJ/mol (13%). The reaction enthalpies moved by a mean of 0.1 kJ/mol (0.04%). That leaves out 1 whose repeat hadn't ended.", "doubts": ["Some of these results are doubtful; see the notes after them."], "products_less_reactants": {"enthalpy_at_298_K_kJ_per_mol": {"ωB97M-V": 100.2, "PBE0-D3(BJ)": 106.5, "r²SCAN-D4": 111.9, "ωB97M(2)": 105.1, "CCSD(T)": 100.3}, "agreement": "The 5 values agree on its sign. They span 12 kJ/mol, or 12% of ωB97M-V's.", "its_parts_kJ_per_mol": {"ωB97M-V electronic energy": 113.0, "spin–orbit shift": 2.8, "PBE0-D3(BJ) zero-point energy": -14.7, "heating to 298 K": -1.0}, "PBE0-D3(BJ)_entropy_at_298_K_J_per_mol_K": 18, "ωB97M-V_Gibbs_energy_at_1_bar_kJ_per_mol": {"298 K": 95, "500 K": 91, "700 K": 86}, "D3(BJ)_dispersion's_part_of_PBE0's_value_kJ_per_mol": 1.4}, "barrier": {"path": "One step, in the reactant's spin, in which one molecule of the co-reactant binds to the centre, and passes a hydrogen to the leaving ligand's donor atom. No other mechanism was searched, and one may be faster. Any complex of the two reactants isn't calculated here. Where a Lewis acid meets a base such as NH3 or H2O, the barrier from their complex can be higher by 100 kJ/mol or more.", "search": "It's the lowest found in 16 tries with the learned potential OrbMol-v2, refined in PBE0-D3(BJ). It was followed downhill to both sides in PBE0-D3(BJ) too.", "check_against_measurements": "This kind of step is unchecked, as the check had no such case. A check on 9 measured activation energies (of β-hydride elimination from alkyls of B, Al and Ga, and of the decay of SiH4, Si2H6 and GeH4) missed its marks, as only 5 gave a saddle in PBE0. With ωB97M-V added for such saddles, 9 of the same cases give one, and ωB97M-V is off by a mean of 10 kJ/mol (6.3%), and most on Si2H6, whose saddle lies under its products. Its changes between like molecules are 83% off, and too few are clear for a verdict.", "notes": ["In enthalpy the saddle lies below the separate products, so parting those takes more than this barrier."], "from_the_separate_reactants_to_the_saddle_without_tunnelling": {"enthalpy_at_298_K_kJ_per_mol": {"ωB97M-V": 87.4, "PBE0-D3(BJ)": 84.6, "r²SCAN-D4": 84.4, "ωB97M(2)": 85.9, "CCSD(T)": 80.0}, "agreement": "The 5 values agree on its sign. They span 7 kJ/mol, or 8% of ωB97M-V's.", "its_parts_kJ_per_mol": {"ωB97M-V electronic energy": 99.5, "spin–orbit shift": 3.0, "PBE0-D3(BJ) zero-point energy": -10.4, "heating to 298 K": -4.7}, "PBE0-D3(BJ)_entropy_at_298_K_J_per_mol_K": -110, "ωB97M-V_Gibbs_energy_at_1_bar_kJ_per_mol": {"298 K": 120, "500 K": 143, "700 K": 164}, "D3(BJ)_dispersion's_part_of_PBE0's_value_kJ_per_mol": -9.1}, "saddle_in_PBE0-D3(BJ)": {"imaginary_wavenumber_cm⁻¹": 357, "breaking": [{"bond": "N–H", "length_Å": 1.986, "order": 0.11}, {"bond": "Ni–I", "length_Å": 2.821, "order": 0.23}], "forming": [{"bond": "I–H", "length_Å": 1.662, "order": 0.85}, {"bond": "Ni–N", "length_Å": 1.815, "order": 0.7}], "moving_hydrogen's_intrinsic_charge_e": 0.1, "centre's_intrinsic_charge_e": 0.99, "atoms_Å": "Ni 0.000 0.000 0.000; I -2.407 1.446 0.265; I 1.664 1.017 -1.432; N -0.755 -1.305 1.009; H -1.924 0.267 1.332; H -1.656 -1.723 0.821; H -0.204 -1.959 1.550"}}, "rates": {"method": "Transition-state theory for this one path, with no tunnelling or recrossing, for a free precursor molecule in 100 Pa of the co-reactant. It's capped where the step or its reverse would outrun the collisions of hard spheres 5 Å across. Where the two bind by over about 90 kJ/mol, most of the precursor can be held as their complex, and reacts more slowly than this. It's the forward rate alone, in the high-pressure limit, so a small molecule at a reactor's pressure can be far slower, and a surface far faster. The rates aren't checked against measurements, and an error of 10 kJ/mol changes one 8-fold at 300 °C. The methods share their entropies, whose error can be tenfold too, and isn't in the spread.", "200 °C": {"log10_of_the_rate_per_s": {"ωB97M-V": -5.4, "PBE0-D3(BJ)": -5.1, "r²SCAN-D4": -5.1, "ωB97M(2)": -5.3, "CCSD(T)": -4.6}, "spread_across_methods_in_powers_of_ten": 0.8, "in_ωB97M-V": {"set_by": "the saddle", "ΔH_kJ_per_mol": 88, "log10_of_the_prefactor_of_exp(−ΔH/RT)_per_s": 4.3}}, "300 °C": {"log10_of_the_rate_per_s": {"ωB97M-V": -3.7, "PBE0-D3(BJ)": -3.4, "r²SCAN-D4": -3.4, "ωB97M(2)": -3.5, "CCSD(T)": -3.0}, "spread_across_methods_in_powers_of_ten": 0.7, "in_ωB97M-V": {"set_by": "the saddle", "ΔH_kJ_per_mol": 89, "log10_of_the_prefactor_of_exp(−ΔH/RT)_per_s": 4.5}}, "400 °C": {"log10_of_the_rate_per_s": {"ωB97M-V": -2.4, "PBE0-D3(BJ)": -2.2, "r²SCAN-D4": -2.1, "ωB97M(2)": -2.3, "CCSD(T)": -1.8}, "spread_across_methods_in_powers_of_ten": 0.6, "in_ωB97M-V": {"set_by": "the saddle", "ΔH_kJ_per_mol": 90, "log10_of_the_prefactor_of_exp(−ΔH/RT)_per_s": 4.6}}}, "species": [{"species": "NiI2", "name": "nickel diiodide", "formula": "I2Ni", "spin": "triplet", "⟨S²⟩_in_ωB97M-V": 2.009, "spins_tried": ["singlet", "triplet"], "electronic_energies_of_other_low_spins_over_this_one_kJ_per_mol": {"broken-symmetry singlet (a mixture of spins, with ⟨S²⟩ = 1.01 in ωB97M-V)": {"ωB97M-V": 63.0, "PBE0-D3(BJ)": 52.5, "r²SCAN-D4": 50.0, "ωB97M(2)": 38.9}}, "starts_relaxed": {"by the learned potential": 14, "by DFT, until clearly higher": 6}, "in_PBE0-D3(BJ)": {"bonds_to_the_centre": [{"ligand": "I", "count": 2, "distances_Å": {"Ni–I": 2.38}, "bond_order": 0.82, "relaxed_force_constant_N_per_m": 181, "ligand's_intrinsic_charge_e": -0.46}], "angles_degrees": {"I–Ni–I": [180]}, "centre's_charge_e": {"intrinsic": 0.92, "Bader": 0.76}, "centre's_intrinsic_spin_population": 1.62, "dipole_moment_D": 0.01, "highest_filled_level_eV": -7.96, "orbital_gap_eV": 3.51, "zero_point_energy_kJ_per_mol": 3.7, "entropy_at_298_K_J_per_mol_K": 319, "strongest_harmonic_infrared_bands_[cm⁻¹,km/mol]": [[355, 88]], "atoms_Å": "Ni 0.000 0.000 0.000; I -2.009 0.479 1.183; I 2.005 -0.486 -1.186"}}, {"species": "NH3", "name": "ammonia", "formula": "H3N", "smiles": "N", "spin": "singlet"}, {"species": "NiI(NH2)", "name": "amidoiodonickel", "formula": "H2INNi", "spin": "triplet", "⟨S²⟩_in_ωB97M-V": 2.009, "spins_tried": ["singlet", "triplet"], "electronic_energies_of_other_low_spins_over_this_one_kJ_per_mol": {"broken-symmetry singlet (a mixture of spins, with ⟨S²⟩ = 0.91 in ωB97M-V)": {"ωB97M-V": 50.2, "PBE0-D3(BJ)": 46.3, "r²SCAN-D4": 43.4, "ωB97M(2)": 30.4}}, "starts_relaxed": {"by the learned potential": 30, "by DFT, until clearly higher": 10}, "in_PBE0-D3(BJ)": {"bonds_to_the_centre": [{"ligand": "I", "count": 1, "distances_Å": {"Ni–I": 2.413}, "bond_order": 0.65, "relaxed_force_constant_N_per_m": 171, "ligand's_intrinsic_charge_e": -0.58}, {"ligand": "NH2", "count": 1, "distances_Å": {"Ni–N": 1.772}, "bond_order": 0.84, "relaxed_force_constant_N_per_m": 369, "ligand's_intrinsic_charge_e": -0.43}], "angles_degrees": {"I–Ni–N": [180]}, "centre's_charge_e": {"intrinsic": 1.01, "Bader": 0.89}, "centre's_intrinsic_spin_population": 1.63, "dipole_moment_D": 3.5, "highest_filled_level_eV": -7.2, "orbital_gap_eV": 3.79, "zero_point_energy_kJ_per_mol": 65.6, "entropy_at_298_K_J_per_mol_K": 322, "strongest_harmonic_infrared_bands_[cm⁻¹,km/mol]": [[477, 128], [609, 50], [708, 64], [3572, 62], [3665, 34]], "atoms_Å": "Ni 0.000 0.000 0.000; I 2.286 -0.390 -0.666; N -1.678 0.288 0.491; H -2.497 -0.009 -0.019; H -1.967 0.776 1.326"}}, {"species": "HI", "name": "hydrogen iodide", "formula": "HI", "smiles": "I", "spin": "singlet"}], "notes_on_the_results": {"doubts": ["The DFT code warned of NiI2 in CCSD(T) (reference not lowest), so that method's value is less sure.", "The DFT code warned of NiI(NH2) in CCSD(T) (large singles), so that method's value is less sure."]}, "run_times": ["search over shapes, conformers and spins, with the learned potential OrbMol-v2, 4 runs (2 to 5 atoms): 10 to 23 s each on 4 vCPUs (AMD EPYC).", "PBE0-D3(BJ) relaxations and vibrations, in the DFT code, 4 runs (2 to 5 atoms): 7 to 3,621 s each on 4 vCPUs (AMD EPYC).", "single points in four functionals, with PBE0's charges and bond orders, in the DFT code, 7 runs (2 to 7 atoms): 8 to 696 s each on 4 vCPUs (AMD EPYC).", "PBE0 single points without and with spin–orbit coupling, in the DFT code, 5 runs (2 to 7 atoms): 3 to 107 s each on 4 vCPUs (AMD EPYC).", "CCSD(T) in a triple-zeta basis, and MP2 in a quadruple-zeta one, in the DFT code, 3 runs (3 to 5 atoms): 184 to 246 s each on 8 vCPUs (AMD EPYC).", "CCSD(T) in a triple-zeta basis, and MP2 in a quadruple-zeta one, in the DFT code, 2 runs (2 to 4 atoms): 3 s each on 4 vCPUs (AMD EPYC).", "search for the saddle point, with the learned potential OrbMol-v2 (7 atoms): 44 s on 4 vCPUs (AMD EPYC).", "PBE0-D3(BJ) saddle search and vibrations, in the DFT code (7 atoms): 1,742 s on 4 vCPUs (AMD EPYC).", "CCSD(T) in a triple-zeta basis, and MP2 in a quadruple-zeta one, in the DFT code (7 atoms): 554 s on 16 vCPUs (AMD EPYC)."]}